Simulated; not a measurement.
{"material": "monolayer SnS₂ on AuAl₂(111)", "family": "contacts to monolayer semiconductors", "design": {"channel": "SnS2", "contact": "AuAl2", "face": null}, "system": "monolayer SnS₂ on AuAl₂(111)", "channel": "SnS₂", "contact": "AuAl₂", "contact_structure": "fluorite", "contact_face": "(111)", "method": "One unstrained sheet on a slab of the contact, relaxed in r²SCAN+rVV10 by our DFT code, with 0.1 eV of Gaussian smearing, from a structure that the learned potential PET-MAD had chosen and relaxed. The Fermi level and the electrostatic potential are from r²SCAN+rVV10 single points in our DFT code. The work of separation is from r²SCAN+rVV10 single points on the whole and its two parts, in our DFT code. The free sheet's HSE06 band edges, from our DFT code, with corrections for spin–orbit coupling and the k-mesh from r²SCAN+rVV10 in VASP 6.6.1 (our patched build), are placed by the electrostatic potential at the sheet's innermost atoms. The values are the cells' weighted mean. The sheet can shift the work function even of this contact's underside, so that is taken from a single point on each bare slab, with the contact's atoms left in place, in r²SCAN+rVV10 in our DFT code. The change in the vacuum level is counted from that bare underside too, so it includes any change that the sheet makes by moving the contact's top atoms.", "check_against_measurements": {"summary": "Against published spectra of 18 monolayers on clean conductors (such as those of Bruix et al.), hole barriers were 0.20 eV off (root mean square, and 0.64 at worst), and the change from one channel to another 0.13 eV off, while three monolayer transistors' electron barriers (Xing et al. and Liu et al.) were 0.16 to 0.63 eV under the calculated ones. The change from one contact to another is much less sure: in those spectra it was 0.23 eV off, no better than predicting no change (0.20), and in devices, mostly of thicker flakes that were calculated as one sheet, it was 0.34 eV off against 0.42, a gain that rests on one laboratory's series, with only 5 of 14 large calculated changes measured at half their size or more. One more measured contact gave no result, as its relaxation didn't settle. A later comparison, with one spectrum each of MoSSe, WSSe, PtTe₂, phosphorene, arsenene and PbI₂ (such as that of Sakano et al.), was worse: their hole barriers were 0.38 eV off (0.73 for phosphorene), and a change of channel 0.41 eV, against 0.73 for predicting none. Beyond those, only the dichalcogenides of Mo and W, PtSe₂, InSe and GaSe were compared. The other properties, the metallic compounds and most of the other contacts weren't.", "properties": {"electron barrier": {"bar": "missed, with an error of 0.23 eV in a change of contact in spectra, against 0.20 for predicting no change, though it met the bar in devices and, over all the spectra, for a change of channel", "least_change_taken_as_resolved": "0.45 eV"}, "hole barrier": {"bar": "missed, with an error of 0.23 eV in a change of contact in spectra, against 0.20 for predicting no change, though it met the bar in devices and, over all the spectra, for a change of channel", "least_change_taken_as_resolved": "0.45 eV"}}, "failed": {"a barrier's change between two contacts, against spectra": "an error in a change of 0.23 eV, against a bar of 0.40 and 0.20 for predicting no change, though it beat that against devices"}}, "limits": "This is an ideal, clean and static contact to an undoped sheet, unlike a metal that is evaporated straight onto one. The free sheet's edges are moved rigidly, which leaves out the contact's screening of the gap and the mixing of their states. Barriers read from transistors can be far lower. Only pure Fe, Co and Ni have spin, and no charge density wave is looked for, though a contact's free top layer can relax into one. A thin slab's work function and the change in its vacuum level swing with its thickness, and the sheet can settle differently on each slab. Here the two slabs' changes are 0.11 eV apart (2.5% of the work function).", "caution": "Some of these results are doubtful; see the notes after them.", "definitions": "The electron barrier is the sheet's conduction edge less the Fermi level, and the hole barrier the Fermi level less its valence edge. The spacing is between the two facing planes of atoms. The work of separation parts the two without letting either relax.", "free_sheet": {"structure": "1T", "lattice_A": [3.655, 3.655], "ionisation_energy_eV": 7.399, "electron_affinity_eV": 4.935}, "values": {"electron_barrier_eV": 0.368, "hole_barrier_eV": 2.096, "work_function_of_slab_underside_eV": 4.426, "vacuum_level_change_on_adding_sheet_eV": 0.853, "rigid_work_of_separation_J_per_m2": 2.584, "spacing_between_outer_planes_A": 1.618}, "cells": [{"contact_thickness": "9 planes", "contact_strains": [-0.0045, -0.0045], "area_A2": 46.28, "weight": 0.5, "values": {"electron_barrier_eV": 0.334, "hole_barrier_eV": 2.13, "work_function_of_slab_underside_eV": 4.442, "vacuum_level_change_on_adding_sheet_eV": 0.797, "rigid_work_of_separation_J_per_m2": 2.561, "spacing_between_outer_planes_A": 1.633}, "largest_force_eV_per_A": 0.015, "structure_from_learned_potential": {"cell_A": [[7.31, 0.0, 0.0], [-3.655, 6.331, 0.0], [0.0, 0.0, 27.611]], "symbols": ["Sn", "S", "S", "Sn", "S", "S", "Sn", "S", "S", "Sn", "S", "S", "Al", "Al", "Al", "Au", "Au", "Au", "Al", "Al", "Al", "Al", "Al", "Al", "Au", "Au", "Au", "Al", "Al", "Al", "Al", "Al", "Al", "Au", "Au", "Au", "Al", "Al", "Al"], "positions_A": [[3.671, 6.342, 19.266], [3.599, 8.524, 20.59], [5.536, 7.452, 17.121], [1.793, 9.547, 19.096], [1.941, 11.644, 20.588], [3.672, 10.563, 17.532], [7.385, 6.367, 19.097], [7.321, 8.453, 20.611], [9.078, 7.4, 17.118], [5.486, 9.443, 19.099], [5.466, 11.52, 20.588], [7.349, 10.493, 17.12], [0.002, -0.004, 15.748], [3.663, 2.116, 15.783], [0.006, 4.218, 15.308], [2.447, 4.227, 14.552], [-1.224, 6.33, 14.559], [-1.209, 2.099, 14.554], [1.236, 2.1, 13.768], [-2.444, 4.211, 13.766], [1.22, 6.343, 13.766], [2.437, 4.221, 12.0], [-1.218, 6.331, 12.0], [-1.218, 2.11, 12.0], [1.218, 2.11, 11.165], [-2.437, 4.221, 11.165], [1.218, 6.331, 11.165], [0.0, 0.0, 10.237], [3.655, 2.11, 10.237], [0.0, 4.221, 10.237], [1.218, 2.11, 8.561], [-2.437, 4.221, 8.561], [4.874, 0.0, 8.561], [0.0, 0.0, 7.606], [3.655, 2.11, 7.606], [0.0, 4.221, 7.606], [2.437, 4.221, 7.0], [-1.218, 6.331, 7.0], [-1.218, 2.11, 7.0]]}, "structure_after_dft": {"cell_A": [[7.31, 0.0, 0.0], [-3.655, 6.331, 0.0], [0.0, 0.0, 27.611]], "symbols": ["Sn", "S", "S", "Sn", "S", "S", "Sn", "S", "S", "Sn", "S", "S", "Al", "Al", "Al", "Au", "Au", "Au", "Al", "Al", "Al", "Al", "Al", "Al", "Au", "Au", "Au", "Al", "Al", "Al", "Al", "Al", "Al", "Au", "Au", "Au", "Al", "Al", "Al"], "positions_A": [[3.664, 6.337, 19.309], [3.614, 8.52, 20.599], [5.515, 7.452, 17.17], [1.802, 9.527, 19.094], [1.924, 11.621, 20.6], [3.663, 10.558, 17.498], [7.357, 6.355, 19.094], [7.319, 8.448, 20.604], [9.083, 7.382, 17.168], [5.488, 9.461, 19.093], [5.454, 11.533, 20.599], [7.357, 10.509, 17.168], [0.003, 0.002, 15.754], [3.66, 2.115, 15.825], [0.002, 4.222, 15.275], [2.447, 4.231, 14.523], [-1.228, 6.335, 14.523], [-1.213, 2.101, 14.523], [1.232, 2.104, 13.755], [-2.448, 4.216, 13.755], [1.22, 6.346, 13.755], [2.437, 4.221, 11.938], [-1.218, 6.331, 11.938], [-1.218, 2.11, 11.938], [1.218, 2.11, 11.178], [-2.437, 4.221, 11.178], [1.218, 6.331, 11.178], [0.0, 0.0, 10.272], [3.655, 2.11, 10.272], [0.0, 4.221, 10.272], [1.218, 2.11, 8.541], [-2.437, 4.221, 8.541], [4.874, 0.0, 8.541], [0.0, 0.0, 7.679], [3.655, 2.11, 7.679], [0.0, 4.221, 7.679], [2.437, 4.221, 6.964], [-1.218, 6.331, 6.964], [-1.218, 2.11, 6.964]]}}, {"contact_thickness": "12 planes", "contact_strains": [-0.0045, -0.0045], "area_A2": 46.28, "weight": 0.5, "values": {"electron_barrier_eV": 0.402, "hole_barrier_eV": 2.061, "work_function_of_slab_underside_eV": 4.411, "vacuum_level_change_on_adding_sheet_eV": 0.909, "rigid_work_of_separation_J_per_m2": 2.607, "spacing_between_outer_planes_A": 1.604}, "largest_force_eV_per_A": 0.008, "structure_from_learned_potential": {"cell_A": [[7.31, 0.0, 0.0], [-3.655, 6.331, 0.0], [0.0, 0.0, 31.105]], "symbols": ["Sn", "S", "S", "Sn", "S", "S", "Sn", "S", "S", "Sn", "S", "S", "Al", "Al", "Al", "Au", "Au", "Au", "Al", "Al", "Al", "Al", "Al", "Al", "Au", "Au", "Au", "Al", "Al", "Al", "Al", "Al", "Al", "Au", "Au", "Au", "Al", "Al", "Al", "Al", "Al", "Al", "Au", "Au", "Au", "Al", "Al", "Al"], "positions_A": [[0.018, 0.013, 22.764], [-0.056, 2.197, 24.084], [1.879, 1.129, 20.623], [-1.862, 3.22, 22.595], [-1.713, 5.315, 24.088], [0.013, 4.241, 21.03], [3.728, 0.046, 22.598], [3.66, 2.135, 24.105], [5.425, 1.074, 20.622], [1.827, 3.12, 22.588], [1.81, 5.193, 24.084], [3.696, 4.165, 20.621], [0.004, -0.001, 19.24], [3.664, 2.117, 19.284], [0.005, 4.218, 18.804], [2.448, 4.228, 18.051], [-1.224, 6.331, 18.057], [-1.209, 2.099, 18.052], [1.236, 2.102, 17.265], [-2.443, 4.212, 17.263], [1.219, 6.342, 17.264], [2.437, 4.221, 15.49], [-1.218, 6.331, 15.49], [-1.218, 2.11, 15.49], [1.218, 2.11, 14.664], [-2.437, 4.221, 14.664], [1.218, 6.331, 14.664], [0.0, 0.0, 13.746], [3.655, 2.11, 13.746], [0.0, 4.221, 13.746], [1.218, 2.11, 12.05], [-2.437, 4.221, 12.05], [4.874, 0.0, 12.05], [0.0, 0.0, 11.148], [3.655, 2.11, 11.148], [0.0, 4.221, 11.148], [2.437, 4.221, 10.246], [-1.218, 6.331, 10.246], [-1.218, 2.11, 10.246], [7.31, 0.0, 8.556], [3.655, 2.11, 8.556], [0.0, 4.221, 8.556], [2.437, 4.221, 7.607], [-1.218, 6.331, 7.607], [-1.218, 2.11, 7.607], [1.218, 2.11, 7.0], [-2.437, 4.221, 7.0], [4.874, 0.0, 7.0]]}, "structure_after_dft": {"cell_A": [[7.31, 0.0, 0.0], [-3.655, 6.331, 0.0], [0.0, 0.0, 31.105]], "symbols": ["Sn", "S", "S", "Sn", "S", "S", "Sn", "S", "S", "Sn", "S", "S", "Al", "Al", "Al", "Au", "Au", "Au", "Al", "Al", "Al", "Al", "Al", "Al", "Au", "Au", "Au", "Al", "Al", "Al", "Al", "Al", "Al", "Au", "Au", "Au", "Al", "Al", "Al", "Al", "Al", "Al", "Au", "Au", "Au", "Al", "Al", "Al"], "positions_A": [[0.008, 0.009, 22.815], [-0.063, 2.191, 24.109], [1.866, 1.11, 20.637], [-1.867, 3.218, 22.609], [-1.721, 5.313, 24.109], [0.009, 4.23, 21.01], [3.724, 0.031, 22.61], [3.663, 2.121, 24.131], [5.436, 1.068, 20.633], [1.824, 3.112, 22.608], [1.811, 5.186, 24.109], [3.687, 4.179, 20.636], [0.005, 0.003, 19.277], [3.659, 2.116, 19.31], [0.003, 4.224, 18.789], [2.447, 4.235, 18.015], [-1.23, 6.334, 18.016], [-1.21, 2.101, 18.016], [1.235, 2.106, 17.242], [-2.447, 4.214, 17.241], [1.219, 6.349, 17.241], [2.437, 4.221, 15.449], [-1.218, 6.331, 15.449], [-1.218, 2.11, 15.449], [1.218, 2.11, 14.647], [-2.437, 4.221, 14.647], [1.218, 6.331, 14.647], [0.0, 0.0, 13.753], [3.655, 2.11, 13.753], [0.0, 4.221, 13.753], [1.218, 2.11, 12.014], [-2.437, 4.221, 12.014], [4.874, 0.0, 12.014], [0.0, 0.0, 11.165], [3.655, 2.11, 11.165], [0.0, 4.221, 11.165], [2.437, 4.221, 10.29], [-1.218, 6.331, 10.29], [-1.218, 2.11, 10.29], [7.31, 0.0, 8.539], [3.655, 2.11, 8.539], [0.0, 4.221, 8.539], [2.437, 4.221, 7.683], [-1.218, 6.331, 7.683], [-1.218, 2.11, 7.683], [1.218, 2.11, 6.977], [-2.437, 4.221, 6.977], [4.874, 0.0, 6.977]]}}], "notes_on_the_results": {"notes": ["a bond in the sheet has changed by over 10%, so the barriers only say where the free sheet's edges would lie"]}, "run_times": ["starting structure from the learned potential PET-MAD, 2 runs (39 to 48 atoms): 36 to 50 s each on 16 vCPUs (AMD EPYC).", "r²SCAN+rVV10 relaxation in our DFT code, 2 runs (39 to 48 atoms): 78 to 128 s each on 16 vCPUs (AMD EPYC).", "r²SCAN+rVV10 single point in our DFT code, 2 runs (39 to 48 atoms): 125 to 126 s each on 16 vCPUs (AMD EPYC, Intel Xeon).", "r²SCAN+rVV10 single points on the whole and its two parts in our DFT code, 2 runs (39 to 48 atoms): 66 to 135 s each on 16 vCPUs (AMD EPYC, Intel Xeon).", "single point in r²SCAN+rVV10, in our DFT code, 2 runs (27 to 36 atoms): 173 to 231 s each on 8 vCPUs (Intel Xeon)."]}